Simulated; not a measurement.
{"formula": "InOF", "space_group": "Pmmn", "property": "band gap", "method": {"name": "HSE06, without phonons or spin–orbit coupling, but for the values that name the coupling", "program": "dft", "known_error": "In our tests on 31 oxides and halides of Zn, Cd, Ga, In, Ge, Sn or Sb, HSE06's gap was nearly always narrower than the measured one, by 0.55 eV on average."}, "notes": ["HSE06's band edges were sought on its k-mesh, at points where the ground state's bands lie at or near their edges, and where its own levels pointed to a narrower gap. So a place that symmetry doesn't fix is usually taken from those bands, and is only rough.", "Coordinates of k are in the reciprocal axes of the conventional cell."], "caution": "The crystal's structure or ground state is in some doubt; see the notes after the results.", "values": {"band_gap_eV": 3.13, "gap_type": "indirect", "valence_top_at": "near k = (0.36, 0.44, 0.47)", "conduction_bottom_at": "Γ", "least_direct_gap_eV": 3.34, "least_direct_gap_at": "Γ", "band_gap_with_spin_orbit_eV": 3.13}, "structure": {"origin_choice": 2, "cell": {"a": 3.394, "b": 4.038, "c": 5.577}, "sites": [["In", "2a", 0.25, 0.25, 0.1849], ["O", "2b", 0.25, 0.75, 0.0751], ["F", "2b", 0.25, 0.75, 0.5799]], "relaxed_in": "r²SCAN+rVV10", "starting_structure": "a calculated one from the Open Quantum Materials Database"}, "ground_state": {"method": "r²SCAN+rVV10", "program": "dft", "energy_above_hull_meV_per_atom": 70, "band_gap_eV": 2.09, "magnetic_order": "none"}, "notes_on_the_results": {"notes": ["Spin–orbit coupling doesn't change the gap in r²SCAN on this structure, and so is taken not to change HSE06's.", "The remaining notes are on the crystal's structure and ground state.", "The crystal lies 70 meV per atom above another structure of this formula, one from the Materials Project in space group Fddd."]}, "run_times": {"this_property": ["HSE06 single point with band energies (6 atoms, 120 k-points, bands at 3 k-points): 8 s on 16 vCPUs (Intel Xeon).", "r²SCAN single point, 2 runs (6 atoms): 4 s (120 k-points) and 11 s (480 k-points) on 4 vCPUs (Intel Xeon).", "r²SCAN single point with band energies, 4 runs (6 atoms, 120 k-points): from 3 s (bands at 7 k-points) to 10 s (bands at 149 k-points) on 4 vCPUs (Intel Xeon), summing to 24 s.", "r²SCAN+SOC single point with band energies (6 atoms, 120 k-points, with a search for the band edges over many further k-points): 5 s on 16 vCPUs (Intel Xeon).", "Together these used 6.1 vCPU-minutes.", "Of these, the runs added for a study of the band edges with spin–orbit coupling (methods run: r²SCAN, r²SCAN+SOC) used 3.9 vCPU-minutes.", "A calculation may also rest on runs that weren't added for it."]}}